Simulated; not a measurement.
{"formula": "YScS3", "space_group": "Pnma", "property": "lattice thermal conductivity", "of": {"temperature_K": 600}, "method": {"name": "the phonons' Boltzmann equation with three-phonon, four-phonon and isotope scattering, and wave-like tunnelling between branches, on forces from r²SCAN", "program": "The DFT code, phono3py 4.13 and FourPhonon 1.3, with our own scripts for the force constants", "known_error": "In our test of r²SCAN near 300 K on 7 crystals with such strongly damped phonons, it was typically a factor of 1.4 from the measured value, and mostly too low."}, "notes": ["The crystal is taken as perfectly ordered, and any mixing of its elements on one kind of site, as in a solid solution, would usually lower the conductivity, and greatly if their masses differ widely.", "The conductivity is a mean over directions, for the perfect lattice as it is at 0 K, whether or not that survives to this temperature.", "The force constants were fitted to the forces in 70 randomly displaced supercells, with Born charges found by perturbation theory with r²SCAN.", "The strongest bonds set the cubic forces' share, which says little of a loosely held atom.", "The carriers' medians are weighted by the heat that each mode carries, and that of the free path needn't be the product of the other two. These medians follow whichever modes still carry the heat, so more scattering can raise them.", "The carriers' speed along a direction is only its part that way, and the figures that name no direction are of the mean.", "Branches are counted from the lowest at each wavevector.", "The phonons' mesh has 315 wavevectors, and a listed mode's share of the heat is that of all its equivalent wavevectors together. The modes nearest Γ also stand for the longer waves that the mesh misses, so their shares, and those of the lowest frequencies, depend on the mesh. The four-phonon rates are sampled at random, so the lifetime and share of a mode that is scattered mostly that way can be far off.", "Tunnelling between branches is in the conductivity, and is left out of the shares of the heat and of the medians.", "An element's sites are numbered in the order in which the structure lists them.", "Wavevectors q are in the reciprocal axes of the conventional cell."], "caution": "Some of these results are doubtful; see the notes after them.", "values": {"conductivity_W_per_m_K": 1.3, "conductivity_by_axis_W_per_m_K": {"a": 0.82, "b": 2.1, "c": 1.1}, "isotopically_pure_conductivity_W_per_m_K": 1.3, "conductivity_in_100_nm_grains_W_per_m_K": 1.2, "conductivity_by_axis_within_one_100_nm_grain_W_per_m_K": {"a": 0.76, "b": 1.9, "c": 0.98}, "frequency_below_which_heat_is_carried_in_100_nm_grains_cm-1": {"50%": 82, "90%": 234}, "percent_of_heat_by_the_lowest_three_branches_in_100_nm_grains": 36, "lattice_thermal_diffusivity_mm2_per_s": 0.67, "isochoric_heat_capacity_MJ_per_m3_K": 1.97, "heat_carriers": {"median_free_path_nm": 3.4, "median_speed_km_per_s": 2.6, "median_lifetime_ps": 1.3, "percent_of_heat_capacity_that_carries_half_the_heat": 1.6}, "heat_carriers_along_the_best_direction": {"median_speed_km_per_s": 2.0, "median_lifetime_ps": 1.2, "percent_of_heat_capacity_that_carries_half_the_heat": 1.8}, "heat_carriers_along_the_worst_direction": {"median_speed_km_per_s": 1.6, "median_lifetime_ps": 1.3, "percent_of_heat_capacity_that_carries_half_the_heat": 0.69}, "frequency_below_which_heat_is_carried_cm-1": {"50%": 71, "90%": 223}, "percent_of_heat_by_frequency_cm-1": {"0 to 50": 36, "50 to 100": 28, "100 to 150": 15, "150 to 200": 9, "200 to 250": 5, "250 to 300": 4, "over 300": 4}, "percent_of_heat_by_branch": {"1": 11, "2": 18, "3": 12, "4": 9, "5": 5, "6": 4, "7 to 60": 41}, "modes_that_carry_the_most_heat": [{"branch": 3, "at": "q = (0, 1/15, 0)", "equivalent_wavevectors": 2, "frequency_cm-1": 41, "speed_km_per_s": 6.6, "lifetime_ps": 7.6, "percent_of_heat": 3.8}, {"branch": 2, "at": "q = (0, 1/15, 0)", "equivalent_wavevectors": 2, "frequency_cm-1": 22, "speed_km_per_s": 3.6, "lifetime_ps": 21, "percent_of_heat": 3.1}, {"branch": 4, "at": "q = (0, 1/15, 1/3)", "equivalent_wavevectors": 4, "frequency_cm-1": 61, "speed_km_per_s": 5.7, "lifetime_ps": 3.0, "percent_of_heat": 2.5}, {"branch": 2, "at": "q = (1/7, 1/15, 1/3)", "equivalent_wavevectors": 8, "frequency_cm-1": 42, "speed_km_per_s": 3.5, "lifetime_ps": 4.7, "percent_of_heat": 2.5}, {"branch": 2, "at": "q = (0, 0, 1/3)", "equivalent_wavevectors": 2, "frequency_cm-1": 29, "speed_km_per_s": 3.5, "lifetime_ps": 11, "percent_of_heat": 2.4}, {"branch": 2, "at": "q = (1/7, 1/15, 0)", "equivalent_wavevectors": 4, "frequency_cm-1": 28, "speed_km_per_s": 3.2, "lifetime_ps": 8.1, "percent_of_heat": 1.7}, {"branch": 2, "at": "q = (1/7, 0, 1/3)", "equivalent_wavevectors": 4, "frequency_cm-1": 34, "speed_km_per_s": 3.3, "lifetime_ps": 6.0, "percent_of_heat": 1.7}, {"branch": 1, "at": "q = (1/7, 0, 0)", "equivalent_wavevectors": 2, "frequency_cm-1": 19, "speed_km_per_s": 3.0, "lifetime_ps": 15, "percent_of_heat": 1.6}], "heat_capacity_weighted_anharmonic_linewidth_percent_of_frequency": 5.4, "cubic_forces_at_classical_thermal_displacements_percent_of_harmonic": 22, "four_phonon_percent_of_heat_carrying_phonons_scattering": 15, "tunnelling_percent_of_conductivity": 31}, "structure": {"cell": {"a": 7.918, "b": 3.726, "c": 13.944}, "sites": [["Y", "4c", 0.1337, 0.25, 0.2024], ["Sc", "4c", 0.3067, 0.25, 0.9616], ["S", "4c", 0.0102, 0.25, 0.3909], ["S", "4c", 0.157, 0.25, 0.795], ["S", "4c", 0.3437, 0.25, 0.5552]], "relaxed_in": "r²SCAN", "starting_structure": "a calculated one from the Alexandria database"}, "ground_state": {"method": "r²SCAN", "program": "dft", "energy_above_hull_meV_per_atom": 59, "magnetic_order": "none"}, "notes_on_the_results": {"notes": ["The conductivity would be 15% higher without four-phonon scattering, and 2% lower in the relaxation-time approximation.", "Our own correction for the longest sound waves, which phono3py's mesh samples poorly, gives 9% of the conductivity.", "The grains' walls are taken to scatter every phonon. The conductivity in grains includes 0.41 W/(m K) of tunnelling, which was calculated again with the walls' scattering added to the modes' widths. The values by axis within one grain include tunnelling.", "Tunnelling isn't calculated again for the mean values without four-phonon scattering and with one isotope of each element, but is held at 0.41 W/(m K).", "By the fitted force constants, the lowest optical mode at Γ is 50 cm⁻¹, moving the atoms mostly along a, with 83% of its kinetic energy on Y and 14% on S; and the lowest mode of the waves that double the cell, at q = (1/2, 0, 1/2), is 25 cm⁻¹, with 43% of its kinetic energy on S (22% on S1 and 13% on S3), 41% on Sc and 16% on Y. Under 40 cm⁻¹ the fit can be off by tens of cm⁻¹, and can hide a weak instability. A mode can be low because its atoms are heavy, so these shares needn't show which atom is held most loosely.", "At 600 K its phonons are strongly damped. Heat then also shifts their frequencies, which is left out, and can change the value by a third or more.", "A separate calculation of its harmonic spectrum, by frozen waves, found no imaginary mode at its own wavevectors.", "The remaining notes are on the crystal's structure and ground state.", "Another structure of this formula, one from our own calculations in space group Cmcm, lies 50 meV per atom below the crystal.", "At its size, the gap in r²SCAN is typically 20 to 40% too narrow, by our tests, and can be under half the real one."]}, "run_times": {"this_property": ["Drawing of randomly displaced supercells: 2 s on 4 vCPUs (Intel Xeon).", "r²SCAN single point, 74 runs: from 7 s (100 atoms, 2 k-points) to 65 s (100 atoms, 4 k-points) on 16 vCPUs, summing to 27 min.", "r²SCAN DFPT permittivity and Born charges with their ground state (20 atoms, 96 k-points, further k-points of its own for the field's response): 91 s on 16 vCPUs (Intel Xeon).", "phono3py and FourPhonon, phonon Boltzmann transport with three-phonon scattering and randomly sampled four-phonon processes, after a fit of force constants to given forces (20 atoms, 315 three-phonon q-points): 3.8 min on 16 vCPUs (AMD EPYC).", "Together these used 8.6 vCPU-hours."]}}